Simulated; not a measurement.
{"formula": "ZrTeS2", "space_group": "P2_1/m", "property": "lattice thermal conductivity", "of": {"temperature_K": 300}, "method": {"name": "the phonons' Boltzmann equation with three-phonon, four-phonon and isotope scattering, and wave-like tunnelling between branches, on forces from r²SCAN+rVV10", "program": "The DFT code, phono3py 4.13 and FourPhonon 1.3, with our own scripts for the force constants", "known_error": "In our test of r²SCAN+rVV10 near 300 K on 14 crystals of layers or chains, and none of molecules, it was typically a factor of 1.4 from the measured value, and mostly too high."}, "notes": ["Te and S are ordered here on sites with like surroundings, over which a real sample may mix them at random. The conductivity is the ordered model's. Scattering by disorder is left out, so the disordered alloy's may be several times lower, above all where it mixes unlike masses.", "The conductivity is a mean over directions, for the perfect lattice as it is at 0 K, whether or not that survives to this temperature.", "The force constants were fitted to the forces in 178 randomly displaced supercells, without the long-range forces of Born charges, for which the crystal's gap in r²SCAN+rVV10 is too narrow.", "Across weak bonds the value is the least sure: in three layered crystals, other random supercells moved it by 11 to 24%, and the ratio of the best direction to the worst by up to 37%.", "The strongest bonds set the cubic forces' share, which says little of a loosely held atom.", "The carriers' medians are weighted by the heat that each mode carries, and that of the free path needn't be the product of the other two. These medians follow whichever modes still carry the heat, so more scattering can raise them.", "The carriers' speed along a direction is only its part that way, and the figures that name no direction are of the mean.", "Branches are counted from the lowest at each wavevector.", "The phonons' mesh has 1,309 wavevectors, and a listed mode's share of the heat is that of all its equivalent wavevectors together. The modes nearest Γ also stand for the longer waves that the mesh misses, so their shares, and those of the lowest frequencies, depend on the mesh.", "Tunnelling between branches is in the conductivity, and is left out of the shares of the heat and of the medians.", "The grains' walls are taken to scatter every phonon. The values by axis within one grain include tunnelling.", "An element's sites are numbered in the order in which the structure lists them.", "Wavevectors q are in the reciprocal axes of the conventional cell.", "The values leave out spin–orbit coupling."], "caution": "The crystal's structure or ground state is in some doubt; see the notes after the results.", "structure": {"cell": {"a": 5.141, "b": 3.771, "c": 9.831, "beta": 101.83}, "sites": [["Zr", "2e", 0.1925, 0.25, 0.356], ["Te", "2e", 0.6502, 0.25, 0.8487], ["S", "2e", 0.0954, 0.25, 0.7888], ["S", "2e", 0.7281, 0.25, 0.4548]], "relaxed_in": "r²SCAN+rVV10", "starting_structure": "a calculated one from the Open Quantum Materials Database"}, "values": {"conductivity_W_per_m_K": 6.4, "conductivity_by_axis_W_per_m_K": {"a": 7.7, "b": 10, "c": 1.4}, "principal_conductivities_W_per_m_K": [1.2, 7.7, 10], "isotopically_pure_conductivity_W_per_m_K": 6.6, "conductivity_in_100_nm_grains_W_per_m_K": 4.0, "conductivity_by_axis_within_one_100_nm_grain_W_per_m_K": {"a": 5.1, "b": 6.3, "c": 0.64}, "frequency_below_which_heat_is_carried_in_100_nm_grains_cm-1": {"50%": 65, "90%": 191}, "percent_of_heat_by_the_lowest_three_branches_in_100_nm_grains": 60, "lattice_thermal_diffusivity_mm2_per_s": 4.0, "isochoric_heat_capacity_MJ_per_m3_K": 1.63, "heat_carriers": {"median_free_path_nm": 55, "median_speed_km_per_s": 2.3, "median_lifetime_ps": 20, "percent_of_heat_capacity_that_carries_half_the_heat": 1.4}, "heat_carriers_along_the_best_direction": {"median_speed_km_per_s": 2.1, "median_lifetime_ps": 21, "percent_of_heat_capacity_that_carries_half_the_heat": 0.91}, "heat_carriers_along_the_worst_direction": {"median_speed_km_per_s": 1.6, "median_lifetime_ps": 86, "percent_of_heat_capacity_that_carries_half_the_heat": 0.06}, "frequency_below_which_heat_is_carried_cm-1": {"50%": 49, "90%": 126}, "percent_of_heat_by_frequency_cm-1": {"0 to 25": 17, "25 to 50": 34, "50 to 75": 23, "75 to 100": 11, "100 to 125": 5, "125 to 150": 2, "150 to 175": 1, "175 to 200": 1, "200 to 225": 0, "225 to 250": 1, "over 250": 5}, "percent_of_heat_by_branch": {"1": 23, "2": 24, "3": 25, "4": 8, "5": 4, "6": 3, "7 to 24": 13}, "modes_that_carry_the_most_heat": [{"branch": 3, "at": "q = (0, 1/17, 1/7)", "equivalent_wavevectors": 4, "frequency_cm-1": 29, "speed_km_per_s": 4.6, "lifetime_ps": 89, "percent_of_heat": 3.1}, {"branch": 3, "at": "q = (0, 1/17, 0)", "equivalent_wavevectors": 2, "frequency_cm-1": 27, "speed_km_per_s": 5.0, "lifetime_ps": 120, "percent_of_heat": 3.0}, {"branch": 2, "at": "q = (0, 1/17, 0)", "equivalent_wavevectors": 2, "frequency_cm-1": 13, "speed_km_per_s": 2.5, "lifetime_ps": 360, "percent_of_heat": 2.2}, {"branch": 2, "at": "q = (1/11, 0, 0)", "equivalent_wavevectors": 2, "frequency_cm-1": 15, "speed_km_per_s": 2.4, "lifetime_ps": 230, "percent_of_heat": 1.5}, {"branch": 3, "at": "q = (0, 0, 1/7)", "equivalent_wavevectors": 2, "frequency_cm-1": 15, "speed_km_per_s": 3.0, "lifetime_ps": 190, "percent_of_heat": 1.5}, {"branch": 1, "at": "q = (0, 1/17, 1/7)", "equivalent_wavevectors": 4, "frequency_cm-1": 14, "speed_km_per_s": 2.2, "lifetime_ps": 180, "percent_of_heat": 1.4}, {"branch": 3, "at": "q = (1/11, 1/17, 0)", "equivalent_wavevectors": 4, "frequency_cm-1": 38, "speed_km_per_s": 4.5, "lifetime_ps": 32, "percent_of_heat": 1.2}, {"branch": 2, "at": "q = (0, 1/17, 1/7)", "equivalent_wavevectors": 4, "frequency_cm-1": 16, "speed_km_per_s": 2.1, "lifetime_ps": 130, "percent_of_heat": 1.0}], "heat_capacity_weighted_anharmonic_linewidth_percent_of_frequency": 1.5, "cubic_forces_at_classical_thermal_displacements_percent_of_harmonic": 17, "four_phonon_percent_of_heat_carrying_phonons_scattering": 4, "tunnelling_percent_of_conductivity": 2}, "ground_state": {"method": "r²SCAN+rVV10", "program": "dft", "energy_above_hull_meV_per_atom": 68, "magnetic_order": "none"}, "notes_on_the_results": {"notes": ["The direction of the lowest principal value lies 2° from the normal to a and b.", "The conductivity would be 5% higher without four-phonon scattering, and 5% lower in the relaxation-time approximation.", "Our own correction for the longest sound waves, which phono3py's mesh samples poorly, gives 10% of the conductivity.", "By the fitted force constants, the lowest optical mode at Γ is 53 cm⁻¹, moving the atoms mostly along a, with 81% of its kinetic energy on Te; and the lowest mode of the waves that double the cell, at q = (0, 0, 1/2), is 14 cm⁻¹, moving the atoms mostly along a, with 47% of its kinetic energy on Te, 31% on Zr and 22% on S (11% on S1 and 11% on S2). Under 40 cm⁻¹ the fit can be off by tens of cm⁻¹, and can hide a weak instability. A mode can be low because its atoms are heavy, so these shares needn't show which atom is held most loosely.", "A separate calculation of its harmonic spectrum, by frozen waves, found no imaginary mode at its own wavevectors.", "The remaining notes are on the crystal's structure and ground state.", "In r²SCAN+rVV10, a gap as narrow as this crystal's is often half the real one, or less."]}, "run_times": {"this_property": ["Drawing of randomly displaced supercells: 2 s on 4 vCPUs (Intel Xeon).", "r²SCAN+rVV10 single point, 182 runs: from 8 s (24 atoms, 36 k-points) to 56 s (40 atoms, 4×4×4 k-mesh) on 16 vCPUs, summing to 65 min.", "phono3py and FourPhonon, phonon Boltzmann transport with three-phonon scattering and randomly sampled four-phonon processes, after a fit of force constants to given forces (8 atoms, 1,309 three-phonon q-points): 5.5 min on 16 vCPUs (Intel Xeon).", "Together these used 19 vCPU-hours."]}}